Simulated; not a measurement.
{"formula": "Ni2SnSb", "space_group": "P-6m2", "property": "relaxed structure and formation energy", "method": {"name": "r²SCAN", "program": "dft", "known_error": "On compounds other than oxides and halides in our tests, it missed measured formation enthalpies by 0.06 eV per atom and volumes by 1.6% on average. Its competing phases and elements may have used one too. Put on one zero, their energies agreed within 0.13 meV per atom in nine of ten, but about one magnetic run in fifty ended in another state."}, "notes": ["A learned potential took the relaxation's first steps, and DFT finished it. No distortion of lower symmetry was looked for, except any that an order of spins or orbitals brings, so the crystal may be unstable against one.", "The values with spin–orbit coupling rest on a further run, with no atom moved. All the others leave it out.", "The hull is built from a list of measured and predicted phases of these elements, in the same method. Most of those were relaxed by a learned potential and then loosely by DFT, which in a few left the potential's cell as it was.", "In our tests the cohesive energies of 22 transition metals missed by 0.4 eV per atom on average, and a compound carries its elements' errors in proportion.", "The states at the Fermi level are averaged over about 0.1 eV.", "The formation energy is relative to ferromagnetic fcc Ni, grey Sn and rhombohedral Sb.", "r²SCAN puts grey tin, the reference for Sn, about 0.1 eV per atom too far below white tin, the metal (against the real difference in Mehl et al., arXiv:2010.07168). So a metal's formation energy can be about 0.1 eV too high for each Sn atom, as our fit to measured intermetallics also finds, with a wide scatter. That changes its energy above the hull only where elemental Sn is a competing phase."], "values": {"formation_energy_eV_per_atom": -0.256, "energy_above_hull_meV_per_atom": 0, "cohesive_energy_eV_per_atom": 4.03, "band_gap_eV": 0.0, "states_at_fermi_level_per_eV_per_atom": 0.49, "unenhanced_sommerfeld_coefficient_mJ_per_K2_per_mol_of_atoms": 1.15, "density_g_per_cm3": 8.74, "volume_Å3_per_atom": 16.99, "magnetic_order": "none", "formation_energy_with_spin_orbit_eV_per_atom": -0.252, "band_gap_with_spin_orbit_eV": 0.0, "states_at_fermi_level_with_spin_orbit_per_eV_per_atom": 0.49, "dimensions_of_bonding": 3, "is_polar": false, "nearest_neighbours_Å": {"Ni–Ni": 2.5, "Ni–Sb": 2.6, "Ni–Sn": 2.61}, "neighbours": {"Ni": "2 Ni at 2.50 and 2.56 Å, 3 Sb at 2.60 Å and 3 Sn at 2.61 Å", "Sn": "6 Ni at 2.61 Å", "Sb": "6 Ni at 2.60 Å"}, "shortest_distances_of_other_pairs_Å": {"Sn–Sb": 3.4, "Sn–Sn": 3.94, "Sb–Sb": 3.94}, "lowest_mixture_of_other_formulas": [{"formula": "Ni3Sn2Sb", "space_group": "Cmcm", "share_of_atoms": 0.75, "formation_energy_eV_per_atom": -0.244, "structure_is_by_analogy": true}, {"formula": "NiSb", "space_group": "P6_3/mmc", "share_of_atoms": 0.25, "formation_energy_eV_per_atom": -0.255, "structure_is_from": "the Materials Project"}], "energy_above_that_mixture_meV_per_atom": -9}, "structure": {"cell": {"a": 3.939, "c": 5.057}, "sites": [["Ni", "2g", 0, 0, 0.2528], ["Sn", "1c", "1/3", "2/3", 0], ["Sb", "1f", "2/3", "1/3", 0.5]], "relaxed_in": "r²SCAN", "before_relaxation": {"source": "a calculated one, made by putting other elements into a structure from the Materials Project or the Crystallography Open Database and relaxing it with the learned potential PET-OMat", "space_group": "P-6m2", "cell": {"a": 3.976, "c": 5.074}, "sites": [["Ni", "2g", 0, 0, 0.2525], ["Sn", "1c", "1/3", "2/3", 0], ["Sb", "1f", "2/3", "1/3", 0.5]]}}, "notes_on_the_results": {"notes": ["Another structure of this formula, one built by analogy with a form of Ni₂SnP, in space group Pmmn, lies 2 meV per atom above the crystal, which counts as a tie, and has nearly the same volume.", "No lower state came from starting with parallel spins."]}, "run_times": {"relaxation_and_ground_state": ["r²SCAN single point, 4 runs (4 atoms): from 7 s (567 k-points, light settings) to 10 s (567 k-points, spin-polarised, light settings) on 4 vCPUs (AMD EPYC), summing to 35 s.", "r²SCAN relaxation (4 atoms, 800 k-points, 4 steps): 9 s on 4 vCPUs (AMD EPYC).", "r²SCAN relaxation (4 atoms, 3,757 k-points, 4 steps): 14 s on 16 vCPUs (AMD EPYC).", "r²SCAN single point with band energies (4 atoms, 800 k-points, bands at 255 k-points): 17 s on 4 vCPUs (AMD EPYC).", "r²SCAN single point with density of states (4 atoms, 2,700 k-points): 24 s on 4 vCPUs (AMD EPYC).", "r²SCAN+SOC single point with density of states (4 atoms, 2,700 k-points): 32 s on 16 vCPUs (AMD EPYC).", "Together these used 18 vCPU-minutes."]}}